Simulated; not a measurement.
{"property": "adsorption energy", "adsorbate": "SiMe3Cl", "adsorbate_name": "chlorotrimethylsilane", "adsorbate_formula": "C3H9ClSi", "surface": "a free monolayer of WSe₂", "series": ["Adsorption of trimethylsilyl compounds, Me3SiX, on a free monolayer of WSe₂, changing the group X", "Adsorption of the methylchlorosilanes on a free monolayer of WSe₂, changing the number of Cl", "Adsorption of SiMe3Cl on layered materials, changing the material"], "definition": "The energy of the slab with one adsorbate, less those of the relaxed clean slab and the free adsorbate, so that a negative one means binding. It has no zero-point, thermal or spin–orbit term.", "method": "Plane-wave PAW DFT in our DFT code, with a dipole correction and Gaussian smearing of 0.01 eV, extrapolated to none. r²SCAN+rVV10 relaxed the slabs at a cutoff of 570 eV with a shifted 2×2 mesh. rev-vdW-DF2, RPBE-D3, HSE06-D3 and ωB97M-V are self-consistent single points on those structures, at 510 eV (570 for ωB97M-V). D3 is the dftd3 library's, with zero damping for RPBE and Becke–Johnson damping for HSE06. VASP 6.6.1 repeated the main single points at 600 eV, from two starts of the spins and with a free moment. The free adsorbate is in a box, at Γ, relaxed from a conformer that the learned potential OrbMol chose. Our DFT code's cutoffs are the middle of a smooth edge, and its single points have its search for lower electronic states. The slab's runs have no spin, and that with the adsorbate was tested for a magnetic state.", "slab": "The sheet has the bulk crystal's lattice, and one atom is held so that it can't drift. Its cell has 32 Se and 16 W, and one adsorbate on one side, which is 0.66 per nm².", "search": "The learned potential PET-MAD with D3 and another learned potential proposed poses from 240 starts and 48 further moves. DFT took a few steps in 10 trials, and went on to relax 4. The search was for the whole molecule, and didn't look for its reactions, whose products may lie much lower. Starts were put in contact, so a barrier may lie between the gas and a structure here.", "known_errors": "Against 9 measured energies of hydrocarbons, N₂ and CO on graphite or graphene, r²SCAN+rVV10 passed our check. It missed them by 0.01 eV on average (3% of their mean), and changes between like cases by 0.02 eV (7%). The other methods' errors in the energies were 6% in rev-vdW-DF2 and 6% in RPBE-D3. None of those adsorbates had Cl or Si, so this case counts as unchecked. In 76 adsorptions of molecules on silicon and, less often, its oxide and nitride, mostly weak ones, the mean differences from our values corrected to CCSD(T) were 8% (0.05 eV) for r²SCAN+rVV10, 10% for rev-vdW-DF2, 12% for ωB97M-V, 15% for RPBE-D3 and 17% for HSE06-D3. In 70 random cases, two searches that were at least as thorough as this one differed by over 0.05 eV in five (by up to 1.2 eV, or about 50%), and in a sixth only one of them found a minimum with the molecule whole. So a lower structure is missed in a few per cent or more. In 25 cases, 1.3 to 2 times the area moved the energy by 0.02 eV on average (1%), and 0.19 at most. In 27 cases on nine crystalline faces, a slab half as thick again moved it by 0.01 eV on average (1%) and 0.08 at most, but on rutile TiO₂(110) the thickness moved it by up to 0.3 eV (12%).", "adsorption_energy_eV": {"r²SCAN+rVV10": -0.37, "rev-vdW-DF2": -0.36, "RPBE-D3": -0.46, "HSE06-D3": -0.62, "ωB97M-V": -0.46, "r²SCAN+rVV10 in VASP": -0.38}, "agreement": "The 5 functionals agree on the sign. They span 0.26 eV, or 70% of r²SCAN+rVV10's value.", "in_r²SCAN+rVV10": {"geometry": {"about": "A bond here is a distance within 0.4 Å of the sum of two covalent radii, or 0.3 Å with H.", "binding": "No atom of it is within bonding distance of the surface, and it has no ordinary hydrogen bond.", "pair_that_comes_nearest_to_a_bond_ang": {"adsorbate Cl to surface Se": 3.75}, "height_of_its_lowest_Cl_over_the_outermost_Se_ang": 3.27, "largest_move_in_the_slab_but_for_H_ang": {"W": 0.0}, "shortest_distance_to_its_periodic_images_ang": 8.33}, "parts_of_the_energy_eV": {"straining_the_slab": 0.0, "straining_the_adsorbate": 0.0, "joining_the_two_in_those_shapes": -0.37}, "rVV10's_term_within_the_whole_eV": -0.29, "bader_charges_e": {"net_on_the_adsorbate's_atoms": -0.01}, "dipole_of_the_free_adsorbate_debye": 2.26, "shift_of_the_vacuum_level_on_adsorption_eV": -0.27, "structure": {"about": "In Å, from the slab's nearest atom, with z along the outward normal.", "cell_ang": [[13.2, 0.0, 0.0], [-6.6, 11.431, 0.0], [0.0, 0.0, 24.0]], "adsorbate": ["Si -1.75 -0.96 4.14", "C -1.97 -1.06 5.98", "H -1.14 -0.57 6.49", "H -2.90 -0.56 6.29", "H -2.02 -2.10 6.32", "C -1.76 0.80 3.54", "H -0.93 1.36 3.99", "H -1.64 0.85 2.46", "H -2.69 1.30 3.81", "C -0.22 -1.87 3.59", "H -0.11 -1.83 2.50", "H 0.67 -1.42 4.03", "H -0.25 -2.92 3.89", "Cl -3.39 -1.92 3.28"], "nearest_atoms_of_the_slab": ["Se 0.00 0.00 0.00", "Se -3.30 0.00 0.00", "Se -1.65 -2.86 0.00", "Se -1.65 2.86 0.00", "Se 1.65 -2.86 0.00", "Se -4.95 -2.86 0.00", "W -1.65 0.95 -1.66", "W 0.00 -1.91 -1.66", "Se 1.65 2.86 0.00", "Se -4.95 2.86 0.00"]}}, "orbital_levels_from_the_vacuum_eV": {"about": "A thin slab's edges differ from a thick crystal's, and may be those of either face. An empty level within 1.2 eV of the vacuum is left out.", "r²SCAN+rVV10": {"clean_slab_over_the_whole_zone": {"highest_filled": -5.35, "lowest_empty": -3.65}, "free_adsorbate": {"highest_filled": -7.3}, "clean_slab_on_the_mesh": {"highest_filled": -5.4, "lowest_empty": -3.58}, "with_the_adsorbate_on_the_mesh": {"highest_filled": -5.13, "lowest_empty": -3.3, "shares_of_those_on_the_adsorbate": [0.0, 0.0]}}, "HSE06": {"clean_slab_over_the_whole_zone": {"highest_filled": -5.48, "lowest_empty": -3.44}, "free_adsorbate": {"highest_filled": -7.95}, "clean_slab_on_the_mesh": {"highest_filled": -5.54, "lowest_empty": -3.36}, "with_the_adsorbate_on_the_mesh": {"highest_filled": -5.28, "lowest_empty": -3.1, "shares_of_those_on_the_adsorbate": [0.0, 0.0]}}}, "runs_below": "They are those on the slab with its adsorbate, and any that ran out of memory. The references' had like inputs, and are left out with their warnings. The first steps were stopped after six on purpose, which our DFT code can call a failure.", "run_times": ["relaxations with a learned potential, and not DFT (62 atoms): 28 s on one shared H100.", "search for poses with the learned potential PET-MAD-S 1.6.0 and D3 (62 atoms): 619 s on 16 vCPUs (AMD EPYC).", "r²SCAN+rVV10 first steps from several poses in our DFT code, 3 runs (62 atoms): 460 to 1,042 s each on 8 vCPUs (AMD EPYC).", "r²SCAN+rVV10 relaxation in our DFT code, 3 runs (62 atoms): 88 to 93 s each on 8 vCPUs (AMD EPYC).", "r²SCAN+rVV10 single point in our DFT code, 2 runs (62 atoms): 461 to 605 s each on 16 vCPUs (AMD EPYC).", "rev-vdW-DF2 and RPBE single points in our DFT code (62 atoms): 81 s on 8 vCPUs (AMD EPYC).", "HSE06 single point in our DFT code (62 atoms): 21 s on one H200.", "ωB97M-V single point in our DFT code (62 atoms): 66 s on one H200."]}